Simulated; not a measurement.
{"formula": "YAg2SnCl8", "space_group": "P2/m", "property": "Mössbauer parameters", "of": {"nucleus": "119Sn"}, "method": {"name": "r²SCAN+rVV10", "program": "dft", "known_error": "In our tests its isomer shifts missed 27 measured ones by 0.12 mm/s on average, and its splittings were typically a quarter off, and too large for tin(II)."}, "notes": ["The parameters are for atoms at rest. Velocities are for the γ ray of 23.87 keV. The splitting has the sign of eQVzz, for the excited level's tabulated quadrupole moment Q of −132 mb (Stone, IAEA, INDC(NDS)-0833, 2021).", "The isomer shift is against CaSnO₃ or SnO₂, from the density at the nucleus by a straight line that is fitted to the measured shifts of 27 sites. How well it ranks similar crystals hasn't been tested.", "Spin–orbit coupling is left out, which can move the gradients at and beside Sn. In our tests it moved some heavy elements' by next to nothing, and Bi's in Bi₂Se₃ by over half."], "caution": "The crystal's structure or ground state is in some doubt; see the notes after the results.", "values": {"sites": {"Sn": {"isomer_shift_mm_per_s": 2.98, "quadrupole_splitting_mm_per_s": 0.63, "Vzz_1e21_V_per_m2": -7.23, "asymmetry": 0.56, "Vzz_axis": "towards a neighbouring Cl"}}}, "structure": {"cell": {"a": 6.1, "b": 7.963, "c": 6.416, "beta": 93.28}, "sites": [["Ag", "2i", 0, 0.2527, 0], ["Y", "1g", 0.5, 0, 0.5], ["Sn", "1h", 0.5, 0.5, 0.5], ["Cl", "2m", 0.2414, 0, 0.1629], ["Cl", "2n", 0.2347, 0.5, 0.1731], ["Cl", "4o", 0.2676, 0.2493, 0.6566]], "relaxed_in": "r²SCAN+rVV10", "starting_structure": "a calculated one from the Alexandria database"}, "ground_state": {"method": "r²SCAN+rVV10", "program": "dft", "energy_above_hull_meV_per_atom": 68, "magnetic_order": "none"}, "notes_on_the_results": {"notes": ["By Löwdin's projections, Sn's valence shell holds 1.60 s and 1.52 p electrons, of which the p orbital along the axis of Vzz holds 0.52 electrons, and the two across it 0.50 each on average. These counts move charge from anions to cations, so they compare only between sites with like neighbours, and to about 0.03 electron. In our tests an imbalance of under 0.2 electron followed the gradient poorly. In a few test crystals an s electron was worth about +3.6 mm/s of shift, and a p electron −0.4.", "The remaining notes are on the crystal's structure and ground state.", "The ground state's Fermi level lies about 0.4 eV below a gap of about 2.6 eV, with 1 hole between them for every 12 atoms.", "In our runs, under 1% of the halogen-rich crystals that began from a measured structure were metals without moments. So the real crystal may distort, split its valences or take moments, and have a gap, though HSE06 seldom opened one in such a metal's own structure."]}, "run_times": {"this_property": ["r²SCAN+rVV10 single point with electric field gradients, 2 runs (12 atoms): 27 s (288 k-points) and 43 s (640 k-points) on 16 vCPUs (Intel Xeon).", "r²SCAN+rVV10 single point (12 atoms, 288 k-points): 30 s on 16 vCPUs (Intel Xeon).", "Together these used 27 vCPU-minutes."]}}